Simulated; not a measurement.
{"formula": "BaScOsO6", "space_group": "P312", "property": "optical response and colour of a metal", "method": {"name": "r²SCAN", "program": "dft", "known_error": "In our tests on 21 metals, its reflectance near 633 nm missed the measured one by 4 percentage points in the median, but by 19 to 28 in copper, TiN and AuAl₂, and in an earlier test by 38 in VN."}, "notes": ["The spectrum is that of independent particles, without local fields or spin–orbit coupling. The free electrons' damping isn't calculated, but taken as 0.1 eV. The transitions between bands are smeared by 0.1 eV, and their lifetimes, which would smooth peaks and dips, are left out.", "A reflectance is a flat surface's at normal incidence, and the colour is that of its mirror reflection in daylight. They and ε are means over polarisations. The film is free-standing and has that mean ε, and the sunlight is AM1.5G. The sphere is far smaller than the wavelength, and a value for a range is a mean over photon energy.", "These are the figures of the magnetic order that is given, and can change much with that order. The plasma energy and colour can be far off if the moments are false.", "The lowest plasmon is taken as the first energy at which ε₁ rises through zero with an ε₂ under 2, or under 5 if that zero is sharp. The strongest peak of energy loss can lie far higher.", "The remaining notes are on the crystal's structure and ground state.", "Without a U, r²SCAN can turn an insulating oxide or halide with moments into a metal.", "The magnetic orders were compared without spin–orbit coupling, which is strong on Os, and can change which is lowest.", "r²SCAN can give a metal moments that are too large, or that the real one lacks, and can choose the wrong order."], "caution": "The crystal's structure or ground state is in some doubt; see the notes after the results.", "values": {"unscreened_plasma_energy_of_free_electrons_eV": 0.55, "least_unscreened_plasma_energy_over_polarisations_eV": 0.5, "polarisation_of_plasmon_and_onset": "along c", "lowest_plasmon_eV": 4.08, "interband_onset_eV": null, "width_of_clear_window_above_plasmon_eV": 0.32, "reflectance_percent": {"450 nm": 29, "550 nm": 25, "633 nm": 21, "650 nm": 20}, "permittivity_at_633_nm": {"ε1": 7.2, "ε2": 0.12}, "interband_ε2": {"0.5 eV": 3.8, "0.75 eV": 0.48, "1 eV": 0.0, "1.25 eV": 0.0, "1.5 eV": 0.0, "2 eV": 0.18, "3 eV": 7.6, "5 eV": 1.3}, "colour_CIELAB": {"L*": 57, "a*": -3, "b*": -8, "C*": 8}, "sunlight_absorbed_by_an_opaque_piece_percent": 80, "daylight_through_a_10_nm_film_percent": 76, "width_of_hyperbolic_range_eV": 0.0, "absorption_of_a_small_sphere_in_water_um2_per_um3": {"400 to 700 nm": 6.3, "700 to 1350 nm": 0.03}, "mean_interband_ε2_from_800_to_2500_nm": 0.48}, "structure": {"cell": {"a": 5.348, "c": 5.632}, "sites": [["Ba", "1a", 0, 0, 0], ["Sc", "1d", "1/3", "2/3", 0.5], ["Os", "1f", "2/3", "1/3", 0.5], ["O", "6l", 0.3997, 0.028, 0.6924]], "relaxed_in": "r²SCAN", "starting_structure": "a calculated one from the Alexandria database"}, "ground_state": {"method": "r²SCAN", "program": "dft", "energy_above_hull_meV_per_atom": 53, "magnetic_order": "ferromagnetic", "kind_of_order_is_decided_in_this_method": false}, "notes_on_the_results": {"notes": ["The free electrons' plasma energy is 0.55 eV (0.5 across c and 0.7 along c). The plasmon is given for light polarised along c, where the crystal conducts best. That polarisation's ε₁ first rises through zero at 0.38 eV, but with an ε₂ of 3.8 that is too damped to count as a plasmon. With such a loss a zero counts only if its width is under a fifth of its energy, and this one's width is more than that energy. The lowest zero that is sharp, or has little loss, is the plasmon at 4.08 eV. By axis, the lowest plasmons are: 3.94 eV (a zero at 0.62 eV is too damped) across c and 4.08 eV (a zero at 0.38 eV is too damped) along c.", "Up to 8 eV, the mean ε₂ of the transitions between bands has local peaks of 7.6 at 3.2 eV and 2.7 at 4.7 eV. For light polarised along c, the ε₂ of the transitions between bands is already over 1 at 0.3 eV, the lowest energy that is looked at, so no onset is given. But it falls under 1 higher up. Counting only energies below 5 eV, it stays there longest from 0.48 eV, and that stretch ends at 2.28 eV. It stays under 1 from the plasmon up to 4.40 eV, which is a clear window of 0.32 eV.", "Between 0.5 and 5 eV, a small sphere of it in water absorbs with its most prominent peak at 3.88 eV, where its cross-section for each volume is 66 μm² per μm³ and ε is −0.67 + 3.3i for the polarisation that absorbs most. The sphere's plasmon needs ε₁ near −3.5 and a small ε₂.", "From 0.38 eV to 0.62 eV, ε₁ is negative for one polarisation and positive for another, and that is the widest of several such stretches. But to count as hyperbolic it has to be larger in size than ε₂ in both, and no such range is 0.05 eV wide. Within that stretch it comes nearest at 0.48 eV, where ε is −1.8 + 6.1i across c and 1.6 + 1.3i along c.", "The remaining notes are on the crystal's structure and ground state.", "The magnetic order is undecided, since the lowest states are too close to rank with confidence.", "The Os ions lie on a symmetry axis and, by a rough count from the net moment, may have their d level partly filled. Uniform strains that split it led to no clearly lower state, but no run started from a Jahn–Teller distortion that alternates from ion to ion. So r²SCAN could have missed a gap that needs such a distortion, or an order of the orbitals or charges."]}, "run_times": {"this_property": ["r²SCAN single point with independent-particle optics (9 atoms, 768 k-points, 96 bands, k·p interpolation between the k-points, spin-polarised): 58 s on 16 vCPUs (Intel Xeon)."]}}